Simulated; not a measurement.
{"material": "amorphous SiO₂/largely crystalline HfO₂ with an oxide layer of 75% Be and 25% Ti", "family": "dipole layers between amorphous silica and largely crystalline hafnia", "design": {"dopant": "Ti", "codopant": "Be", "share": 75}, "added_cations_1e14_per_cm2": {"Be": 5.44, "Ti": 1.81}, "method": "Learned potentials made this structure. NEP89 quenched the two films, and PET-MAD relaxed them, and then, with every mass set to 25 u, melted the middle of the stack at 5000 K, held it at 3200 K for 4.5 ps, cooled it to 1400 K in 9 ps and then to 100 K, and relaxed it. r²SCAN at 500 eV (PAW, Γ point, dipole correction) then relaxed it for up to 12 steps, towards 0.12 eV/Å. Atoms tagged 0 stayed where the potentials put them, and those tagged 2 moved as one body. The undoped stacks' and crystalline oxides' values were calculated beforehand in the DFT code, with the same PAW files. A threshold shift is the vacuum step of a blank, which is the same stack with a layer of HfO₂, less this stack's.", "check_against_measurements": "This method missed its check: for six elements, differences between mean shifts were 0.32 V off, where 0.25 was allowed and predicting no change gives 0.44. That supports a large change's direction, and not its size. The other quantities are unchecked. No measured shift was compared for Be. Measured with Ti alone, in other stacks: about +0.25 V for 1 nm of its oxide (Maeng et al., Applied Physics Letters 96, 082905, 2010).", "limits": "There is no silicon channel, gate metal or fixed charge, and the layer was put at the interface by hand. The potentials have no explicit long-range electrostatics. PET-MAD's energies favour large dipoles more than r²SCAN's do, so it probably exaggerates differences between layers. The slab's free faces can set its gap. The melt's height is fixed by an assumed volume for each oxide, which the added thickness mostly repeats.", "note": "This is one small glass. Its step scatters from glass to glass by 0.6 to 1.2 V, depending on the layer, so only the mean of many is a prediction. A state's shares are as the DFT code divides it among the atoms, and another division would give other shares.", "zero_of_the_shifts": "The blank only adds HfO₂ to HfO₂, which should shift nothing, yet its vacuum step lies 0.26 ± 0.05 V from that of the stack with no layer, for an unknown cause. So the zero of these shifts is unsure by about that much, and those from the blank were mostly more negative than the measured ones.", "threshold_shift_of_all_cells_V": {"mean": 0.125, "standard_error": 0.074, "cells": 128, "mean_from_the_stack_with_no_layer": 0.389}, "r2SCAN": {"vacuum_step_hafnia_less_silica_eV": -1.458, "slab_gap_eV": 2.731, "highest_filled_state_shares": {"O": 0.95, "Si": 0.01, "Hf": 0.02, "Be": 0.02, "Ti": 0.0}, "lowest_empty_state_shares": {"O": 0.21, "Si": 0.01, "Hf": 0.0, "Be": 0.01, "Ti": 0.76}, "threshold_shift_V": 0.182, "largest_force_left_eV_per_angstrom": 0.274, "dopants": {"Be": {"effective_coordination_number": 3.36, "oxygen_bond_angstrom": 1.607, "share_of_its_oxygens_on_Si": 0.47, "share_of_its_oxygens_on_Hf": 0.59}, "Ti": {"effective_coordination_number": 4.22, "oxygen_bond_angstrom": 1.871, "share_of_its_oxygens_on_Si": 0.67, "share_of_its_oxygens_on_Hf": 0.22}}, "Si_O_Si_bridges": 41, "oxygens_on_one_Si": 14, "O_O_bonds": 0}, "structure_from_the_learned_potentials": {"cell_angstrom": [10.5, 10.5, 28.0], "elements": "O O O O O O Si O Si Si Si O O O O O Si Si Si O O O O O O Si Si Si O O O Si O O O O Si O O O O Si O O O O Si Si O O Si Si O O Si O O O O O Si Si Si Si O O O Si O O O Si O O Hf O O Hf Hf Hf O O O Hf O O O O Hf O O O Hf O O Hf O O O O Hf O Hf O O Hf O O O O O O Hf Hf Hf O Hf Hf O O O Hf Hf O Hf O O O Hf O Hf O O O O O O O O Hf Hf O O Hf Be Ti O O O Be Be Ti O O O O Be Be O O O Be", "tags": "010001100100101110101101100111011110100001101111011100001100000110101010222211121121122122122121222111221222211122111111122211121211212121222211111111111111111111", "positions_angstrom": [[2.609, 7.785, 8.247], [7.973, 6.908, 9.598], [5.663, 5.964, 8.464], [4.306, 8.141, 6.299], [8.296, 1.01, 6.135], [4.495, 0.12, 17.284], [10.45, 3.594, 14.361], [8.242, 5.737, 7.459], [5.286, 4.387, 8.398], [9.112, 4.288, 11.541], [10.488, 8.053, 6.413], [6.395, 3.799, 7.388], [5.535, 2.332, 12.043], [2.153, 3.563, 5.679], [5.484, 3.718, 9.834], [1.168, 9.689, 9.547], [2.315, 5.822, 10.958], [8.825, 5.439, 5.972], [1.281, 8.102, 9.121], [3.838, 4.085, 7.736], [4.435, 1.154, 9.966], [3.891, 6.315, 10.689], [0.274, 1.742, 5.969], [7.748, 3.456, 11.274], [6.323, 7.46, 11.473], [6.728, 1.001, 6.466], [0.624, 3.317, 6.213], [3.392, 10.073, 16.122], [8.561, 8.534, 11.557], [9.905, 3.746, 12.811], [6.477, 1.127, 8.094], [5.588, 0.334, 9.187], [2.286, 5.41, 12.518], [6.575, 10.139, 10.284], [7.796, 0.095, 12.694], [6.797, 8.0, 7.483], [0.785, 3.574, 9.394], [1.538, 8.068, 5.895], [9.853, 0.628, 8.163], [2.889, 5.972, 6.224], [6.051, 10.086, 6.042], [5.057, 6.385, 11.795], [0.976, 1.967, 9.692], [4.785, 4.361, 5.319], [2.917, 1.974, 12.081], [1.979, 4.519, 10.0], [4.285, 1.375, 11.587], [0.21, 0.529, 9.542], [9.567, 6.902, 5.675], [9.959, 4.134, 10.171], [9.219, 9.968, 12.047], [7.967, 7.113, 11.16], [9.976, 4.324, 5.643], [4.895, 9.647, 8.363], [7.15, 6.618, 8.276], [6.222, 2.207, 5.482], [1.366, 6.851, 17.607], [1.365, 7.081, 10.407], [7.487, 4.775, 5.21], [0.604, 3.731, 7.767], [3.409, 4.463, 6.202], [5.507, 8.925, 7.045], [6.265, 3.812, 5.768], [6.153, 3.603, 11.301], [3.725, 7.629, 18.318], [0.049, 7.833, 8.065], [9.41, 2.71, 15.208], [2.859, 7.511, 6.663], [8.656, 5.851, 11.848], [9.984, 9.557, 6.064], [1.39, 2.822, 14.238], [9.77, 0.587, 6.556], [8.697, 3.642, 20.776], [1.704, 8.893, 20.783], [6.948, 10.306, 21.262], [3.448, 1.247, 22.79], [0.068, 9.627, 18.844], [3.23, 2.685, 15.652], [1.8, 3.303, 18.707], [5.199, 2.394, 22.364], [3.615, 3.78, 14.038], [6.354, 9.022, 13.918], [3.453, 8.938, 22.742], [0.248, 0.555, 17.327], [7.046, 4.82, 19.145], [1.701, 6.171, 20.974], [6.95, 6.497, 22.786], [3.227, 0.753, 15.075], [6.949, 5.056, 21.26], [1.7, 3.643, 20.779], [0.127, 5.057, 15.027], [5.202, 3.64, 20.777], [3.449, 10.306, 21.265], [3.409, 6.104, 15.274], [8.699, 8.891, 20.78], [7.101, 6.194, 17.513], [10.451, 6.497, 22.788], [5.198, 0.919, 20.976], [6.95, 1.248, 22.786], [7.489, 0.828, 15.225], [10.29, 6.493, 16.338], [3.314, 4.821, 19.118], [8.698, 2.394, 22.361], [3.451, 3.689, 22.736], [3.299, 10.063, 19.212], [1.702, 7.642, 22.366], [1.7, 0.921, 20.975], [10.449, 1.249, 22.788], [3.451, 6.495, 22.786], [4.995, 2.54, 16.689], [6.624, 9.291, 17.081], [0.064, 4.674, 19.162], [10.45, 10.308, 21.264], [3.45, 5.056, 21.26], [8.322, 9.078, 18.512], [8.697, 4.99, 17.098], [5.27, 3.542, 18.566], [3.284, 5.896, 17.208], [7.078, 2.455, 18.268], [10.372, 2.287, 18.338], [6.422, 6.761, 15.669], [5.2, 7.643, 22.362], [1.7, 2.394, 22.364], [10.449, 8.939, 22.739], [5.241, 8.973, 18.629], [3.684, 2.294, 19.073], [2.106, 1.558, 17.441], [8.7, 0.918, 20.974], [1.901, 8.532, 18.668], [5.198, 8.891, 20.777], [6.639, 0.865, 17.062], [6.73, 10.341, 19.22], [5.2, 6.168, 20.971], [10.195, 0.234, 15.456], [6.947, 8.94, 22.736], [5.81, 4.996, 12.047], [6.95, 3.69, 22.738], [6.721, 7.604, 18.924], [10.447, 3.69, 22.735], [10.449, 5.058, 21.261], [8.7, 7.643, 22.365], [8.7, 6.17, 20.974], [10.428, 8.031, 15.249], [8.851, 3.676, 18.615], [3.401, 0.96, 18.335], [5.248, 7.671, 14.736], [5.224, 5.23, 17.412], [9.673, 0.35, 10.782], [8.668, 0.331, 17.562], [2.516, 3.01, 13.126], [7.226, 10.292, 14.158], [6.302, 9.524, 11.963], [4.528, 6.973, 13.176], [4.065, 8.729, 15.592], [1.991, 9.613, 16.913], [10.304, 9.724, 13.132], [9.035, 1.272, 15.185], [3.155, 5.337, 13.901], [8.843, 7.485, 17.457], [4.752, 10.383, 12.189], [2.313, 4.087, 16.883], [10.396, 9.4, 14.61]]}, "structure_after_r2SCAN": {"cell_angstrom": [10.5, 10.5, 28.0], "elements": "O O O O O O Si O Si Si Si O O O O O Si Si Si O O O O O O Si Si Si O O O Si O O O O Si O O O O Si O O O O Si Si O O Si Si O O Si O O O O O Si Si Si Si O O O Si O O O Si O O Hf O O Hf Hf Hf O O O Hf O O O O Hf O O O Hf O O Hf O O O O Hf O Hf O O Hf O O O O O O Hf Hf Hf O Hf Hf O O O Hf Hf O Hf O O O Hf O Hf O O O O O O O O Hf Hf O O Hf Be Ti O O O Be Be Ti O O O O Be Be O O O Be", "tags": "010001100100101110101101100111011110100001101111011100001100000110101010222211121121122122122121222111221222211122111111122211121211212121222211111111111111111111", "positions_angstrom": [[2.609, 7.785, 8.247], [7.912, 6.917, 9.627], [5.663, 5.964, 8.464], [4.306, 8.141, 6.299], [8.296, 1.01, 6.135], [4.254, 0.48, 17.248], [10.388, 3.763, 14.436], [8.242, 5.737, 7.459], [5.286, 4.387, 8.398], [9.095, 4.34, 11.564], [10.488, 8.053, 6.413], [6.395, 3.799, 7.388], [5.596, 2.315, 12.001], [2.153, 3.563, 5.679], [5.479, 3.714, 9.825], [1.121, 9.68, 9.582], [2.325, 5.782, 10.87], [8.825, 5.439, 5.972], [1.276, 8.106, 9.121], [3.838, 4.085, 7.736], [4.37, 1.244, 9.912], [3.898, 6.292, 10.65], [0.274, 1.742, 5.969], [7.781, 3.474, 11.185], [6.266, 7.503, 11.526], [6.728, 1.001, 6.466], [0.624, 3.317, 6.213], [3.176, 10.435, 16.071], [8.574, 8.549, 11.546], [9.738, 3.81, 12.927], [6.477, 1.127, 8.094], [5.534, 0.376, 9.182], [2.278, 5.292, 12.43], [6.475, 10.193, 10.325], [7.674, 0.09, 12.7], [6.797, 8.0, 7.483], [0.786, 3.564, 9.393], [1.538, 8.068, 5.895], [9.853, 0.628, 8.163], [2.889, 5.972, 6.224], [6.051, 10.086, 6.042], [5.058, 6.36, 11.761], [0.943, 1.961, 9.713], [4.785, 4.361, 5.319], [2.981, 2.403, 12.039], [2.023, 4.508, 9.894], [4.208, 1.553, 11.537], [0.163, 0.528, 9.561], [9.567, 6.902, 5.675], [10.038, 4.185, 10.255], [9.112, 10.017, 12.035], [7.915, 7.163, 11.185], [9.976, 4.324, 5.643], [4.895, 9.647, 8.363], [7.15, 6.618, 8.276], [6.222, 2.207, 5.482], [1.154, 7.222, 17.574], [1.377, 7.064, 10.393], [7.487, 4.775, 5.21], [0.604, 3.731, 7.767], [3.409, 4.463, 6.202], [5.507, 8.925, 7.045], [6.265, 3.812, 5.768], [6.192, 3.599, 11.266], [3.492, 8.03, 18.293], [0.049, 7.833, 8.065], [9.533, 2.724, 15.371], [2.859, 7.511, 6.663], [8.604, 5.89, 11.86], [9.984, 9.557, 6.064], [1.417, 3.229, 14.208], [9.77, 0.587, 6.556], [8.442, 4.037, 20.738], [1.449, 9.288, 20.745], [6.692, 10.701, 21.223], [3.192, 1.642, 22.752], [-0.162, 10.05, 18.766], [3.065, 3.048, 15.575], [1.562, 3.674, 18.657], [4.944, 2.789, 22.326], [3.704, 4.16, 14.083], [6.078, 9.184, 13.895], [3.198, 9.333, 22.703], [0.0, 0.956, 17.221], [6.804, 5.191, 19.132], [1.446, 6.566, 20.935], [6.695, 6.892, 22.748], [3.055, 1.112, 15.019], [6.694, 5.451, 21.222], [1.445, 4.038, 20.741], [-0.081, 5.209, 15.143], [4.947, 4.035, 20.739], [3.194, 10.701, 21.227], [3.36, 6.533, 15.278], [8.444, 9.286, 20.742], [6.87, 6.561, 17.545], [10.196, 6.892, 22.75], [4.943, 1.314, 20.938], [6.695, 1.643, 22.748], [7.271, 1.072, 15.128], [10.038, 6.692, 16.403], [3.043, 5.225, 19.099], [8.443, 2.789, 22.323], [3.196, 4.084, 22.697], [3.042, 10.462, 19.172], [1.446, 8.037, 22.328], [1.445, 1.316, 20.937], [10.194, 1.644, 22.75], [3.196, 6.89, 22.748], [4.842, 2.863, 16.681], [6.417, 9.69, 17.056], [-0.195, 5.089, 19.094], [10.194, 10.703, 21.226], [3.195, 5.451, 21.222], [8.089, 9.474, 18.454], [8.405, 5.303, 17.059], [5.06, 3.88, 18.537], [3.072, 6.271, 17.256], [6.859, 2.822, 18.267], [10.156, 2.661, 18.356], [6.143, 7.144, 15.744], [4.945, 8.038, 22.324], [1.444, 2.789, 22.326], [10.194, 9.334, 22.701], [5.006, 9.376, 18.601], [3.43, 2.672, 19.021], [1.862, 1.941, 17.373], [8.444, 1.313, 20.935], [1.648, 8.932, 18.614], [4.943, 9.286, 20.739], [6.419, 1.252, 16.993], [6.495, 10.737, 19.184], [4.945, 6.563, 20.933], [9.891, 0.25, 15.451], [6.692, 9.334, 22.698], [5.85, 4.999, 12.004], [6.694, 4.085, 22.7], [6.479, 8.008, 18.9], [10.192, 4.085, 22.697], [10.194, 5.453, 21.223], [8.445, 8.038, 22.326], [8.445, 6.565, 20.936], [10.141, 8.094, 15.164], [8.619, 4.008, 18.6], [3.142, 1.337, 18.268], [4.882, 7.819, 14.764], [4.989, 5.573, 17.425], [9.57, 0.382, 10.754], [8.429, 0.762, 17.519], [2.541, 3.621, 12.976], [7.018, 10.415, 14.155], [6.07, 9.626, 11.994], [4.409, 6.824, 13.153], [3.852, 9.103, 15.524], [1.766, 9.985, 16.851], [10.23, 9.86, 13.112], [8.842, 1.38, 15.144], [3.326, 5.687, 13.87], [8.623, 7.821, 17.485], [4.521, 10.512, 12.14], [2.165, 4.459, 16.844], [10.184, 9.483, 14.581]]}, "run_times": ["melt and quench of 2 cells with the learned potential PET-MAD, 64 runs (162 atoms): 3,351 to 7,059 s each on 4 vCPUs (AMD EPYC).", "r²SCAN relaxation, 128 runs (162 atoms): 124 to 1,234 s each on 16 vCPUs (AMD EPYC, Intel Xeon).", "HSE06 single point, 4 runs (162 atoms): 381 to 1,154 s each on 16 vCPUs (AMD EPYC, Intel Xeon)."]}